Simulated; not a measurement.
{"material": "amorphous Si₀.₇Er₀.₃O₁.₈₅ on 4H-SiC", "family": "amorphous insulators on GaN and silicon carbide", "design": {"channel": "4H-SiC", "host": "Si", "guest": "Er", "share": 0.3, "nitrogen": 0}, "what": "one periodic stack of amorphous Si₀.₇Er₀.₃O₁.₈₅ and 4H-SiC(0001), with two interfaces", "formula": "Er10C120H24O75Si144", "method": "Quenched from the melt with the learned potential PET-MAD, and partly relaxed in r²SCAN (our DFT code) with the channel's inner planes held. The barriers use this stack's line-up, HSE06 edges for the channel, and dielectric-dependent PBE0 edges for the vibrating glass. The channel is two mirrored halves, whose backs are capped with hydrogen and face each other across a gap.", "check_against_measurements": {"summary": "Barriers for holes were compared with 18 photoemission values from three groups, mostly of simple oxides on GaN. A change of insulator within one group's values was 0.63 eV off, against 1.03 eV for predicting no change, but among the metal oxides alone it was hardly better than predicting no change. Barriers for electrons failed the same check (1.6 eV off, no better than no change), and oxynitrides, the interface's own dipole and the other properties are unchecked.", "properties": {"barrier for holes": {"bar": "missed, with an error in a change of 0.63 eV, where 0.5 was allowed and predicting no change gives 1.03", "least_change_taken_as_resolved": "0.65 eV"}}, "failed": {"barrier for electrons": "an error in a change of 1.63 eV, against a bar of 0.50 and 1.60 for predicting no change"}}, "known_limit": "Against 12 measured cases on GaN and SiC, ten of this method's conduction edges were within about 0.8 eV, as often high as low. MgO's was about 3 eV too low, and that of an oxide of Al and Ti 1.5 eV too high. So a change in the barrier for electrons between insulators was no better than predicting none. Where our DFT code holds a lanthanide's 4f shell in the core, it uses pslibrary's PAW files with an added f projector. That projector was set by agreement with VASP, so a repeat in VASP isn't wholly independent.", "caveats": ["The learned potential treated Er as Y. DFT has Er with its 4f shell in the core, so the edges leave out any 4f levels.", "By our own rule, a cell is partly crystallised if its cations' strongest Bragg peak is over half a perfect crystal's. Glassy ones have 0.15 to 0.4 of it, and some lie between.", "The hybrid's gaps of these glasses can miss those of real films by about 2 eV either way. Silica's is 9.9 eV against a measured 8.9 (Afanas'ev and Stesmans, 2000), and MgO's barriers on GaN are 2.3 eV for holes and 0.1 for electrons, against a measured 1.2 and 2.8 (Supardan and colleagues, 2019)."], "against_photoemission": "This very pair wasn't compared. In the check's SiO₂ on 4H-SiC, the insulator's conduction edge over the channel's valence edge is 0.13 eV above one group's measured value, and the barrier for holes is 0.88 eV above one group's measured value. This design may miss by another amount.", "quench_ps": 13.8, "partly_crystallised": false, "strongest_bragg_peak_of_the_cations": 0.211, "barriers_ev": {"electrons": 1.701, "holes": 3.056}, "r2scan_gap_at_one_k_point_ev": 2.754, "largest_force_left_ev_angstrom": 0.11, "structure_from_learned_potential": {"lattice_angstrom": [[9.228, 5.328, 0.0], [-9.228, 5.328, 0.0], [0.0, 0.0, 45.241]], "sites_fractional": [["Si", 0.9974, 0.4977, 0.6074], ["Si", 0.1727, 0.8415, 0.6058], ["Si", 0.0067, 0.0076, 0.6049], ["Si", 0.1714, 0.3403, 0.6042], ["Si", 0.3353, 0.6721, 0.6069], ["Si", 0.3397, 0.175, 0.6045], ["Si", 0.5017, 0.505, 0.6058], ["Si", 0.6664, 0.8365, 0.6055], ["Si", 0.5067, 0.0088, 0.6074], ["Si", 0.6699, 0.3436, 0.6052], ["Si", 0.8349, 0.6781, 0.6068], ["Si", 0.8391, 0.1712, 0.6041], ["C", 0.1657, 0.6684, 0.594], ["C", 0.3391, 0.0056, 0.5922], ["C", 0.1702, 0.1715, 0.5912], ["C", 0.3366, 0.5077, 0.5917], ["C", 0.5008, 0.8391, 0.5926], ["C", 0.503, 0.3399, 0.5908], ["C", 0.6691, 0.6718, 0.5918], ["C", 0.8367, 0.0028, 0.592], ["C", 0.6716, 0.1734, 0.5922], ["C", 0.8387, 0.5109, 0.5931], ["C", 0.004, 0.8391, 0.5925], ["C", 0.0026, 0.3381, 0.5911], ["Si", 0.1661, 0.6664, 0.5508], ["Si", 0.3347, 0.0008, 0.5503], ["Si", 0.1671, 0.1672, 0.5497], ["Si", 0.3342, 0.5018, 0.5501], ["Si", 0.4997, 0.8341, 0.5505], ["Si", 0.5004, 0.3345, 0.5497], ["Si", 0.667, 0.6671, 0.5501], ["Si", 0.8338, 0.0003, 0.5499], ["Si", 0.667, 0.1674, 0.5503], ["Si", 0.8345, 0.5024, 0.5506], ["Si", 0.0003, 0.8339, 0.5501], ["Si", 0.0002, 0.3345, 0.5497], ["C", 0.1667, 0.5, 0.5363], ["C", 0.3333, 0.8333, 0.5363], ["C", 0.1667, 1.0, 0.5363], ["C", 0.3333, 0.3333, 0.5363], ["C", 0.5, 0.6667, 0.5363], ["C", 0.5, 0.1667, 0.5363], ["C", 0.6667, 0.5, 0.5363], ["C", 0.8333, 0.8333, 0.5363], ["C", 0.6667, 1.0, 0.5363], ["C", 0.8333, 0.3333, 0.5363], ["C", 0.0, 0.6667, 0.5363], ["C", 0.0, 0.1667, 0.5363], ["Si", 0.1667, 0.5, 0.4944], ["Si", 0.3333, 0.8333, 0.4944], ["Si", 0.1667, 1.0, 0.4944], ["Si", 0.3333, 0.3333, 0.4944], ["Si", 0.5, 0.6667, 0.4944], ["Si", 0.5, 0.1667, 0.4944], ["Si", 0.6667, 0.5, 0.4944], ["Si", 0.8333, 0.8333, 0.4944], ["Si", 0.6667, 1.0, 0.4944], ["Si", 0.8333, 0.3333, 0.4944], ["Si", 0.0, 0.6667, 0.4944], ["Si", 0.0, 0.1667, 0.4944], ["C", 0.1667, 0.6667, 0.4805], ["C", 0.3333, 0.0, 0.4805], ["C", 0.1667, 0.1667, 0.4805], ["C", 0.3333, 0.5, 0.4805], ["C", 0.5, 0.8333, 0.4805], ["C", 0.5, 0.3333, 0.4805], ["C", 0.6667, 0.6667, 0.4805], ["C", 0.8333, 0.0, 0.4805], ["C", 0.6667, 0.1667, 0.4805], ["C", 0.8333, 0.5, 0.4805], ["C", 0.0, 0.8333, 0.4805], ["C", 0.0, 0.3333, 0.4805], ["Si", 0.1667, 0.6667, 0.4388], ["Si", 0.3333, 0.0, 0.4388], ["Si", 0.1667, 0.1667, 0.4388], ["Si", 0.3333, 0.5, 0.4388], ["Si", 0.5, 0.8333, 0.4388], ["Si", 0.5, 0.3333, 0.4388], ["Si", 0.6667, 0.6667, 0.4388], ["Si", 0.8333, 0.0, 0.4388], ["Si", 0.6667, 0.1667, 0.4388], ["Si", 0.8333, 0.5, 0.4388], ["Si", 0.0, 0.8333, 0.4388], ["Si", 0.0, 0.3333, 0.4388], ["C", 1.0, 0.5, 0.425], ["C", 0.1667, 0.8333, 0.425], ["C", 0.0, 0.0, 0.425], ["C", 0.1667, 0.3333, 0.425], ["C", 0.3333, 0.6667, 0.425], ["C", 0.3333, 0.1667, 0.425], ["C", 0.5, 0.5, 0.425], ["C", 0.6667, 0.8333, 0.425], ["C", 0.5, 1.0, 0.425], ["C", 0.6667, 0.3333, 0.425], ["C", 0.8333, 0.6667, 0.425], ["C", 0.8333, 0.1667, 0.425], ["Si", 1.0, 0.5, 0.3831], ["Si", 0.1667, 0.8333, 0.3831], ["Si", 0.0, 0.0, 0.3831], ["Si", 0.1667, 0.3333, 0.3831], ["Si", 0.3333, 0.6667, 0.3831], ["Si", 0.3333, 0.1667, 0.3831], ["Si", 0.5, 0.5, 0.3831], ["Si", 0.6667, 0.8333, 0.3831], ["Si", 0.5, 1.0, 0.3831], ["Si", 0.6667, 0.3333, 0.3831], ["Si", 0.8333, 0.6667, 0.3831], ["Si", 0.8333, 0.1667, 0.3831], ["C", 0.1667, 0.6667, 0.3692], ["C", 0.3333, 0.0, 0.3692], ["C", 0.1667, 0.1667, 0.3692], ["C", 0.3333, 0.5, 0.3692], ["C", 0.5, 0.8333, 0.3692], ["C", 0.5, 0.3333, 0.3692], ["C", 0.6667, 0.6667, 0.3692], ["C", 0.8333, 0.0, 0.3692], ["C", 0.6667, 0.1667, 0.3692], ["C", 0.8333, 0.5, 0.3692], ["C", 0.0, 0.8333, 0.3692], ["C", 0.0, 0.3333, 0.3692], ["H", 0.1667, 0.6667, 0.3455], ["H", 0.3333, 0.0, 0.3455], ["H", 0.1667, 0.1667, 0.3455], ["H", 0.3333, 0.5, 0.3455], ["H", 0.5, 0.8333, 0.3455], ["H", 0.5, 0.3333, 0.3455], ["H", 0.6667, 0.6667, 0.3455], ["H", 0.8333, 0.0, 0.3455], ["H", 0.6667, 0.1667, 0.3455], ["H", 0.8333, 0.5, 0.3455], ["H", 0.0, 0.8333, 0.3455], ["H", 0.0, 0.3333, 0.3455], ["Si", 0.0004, 0.4914, 0.9987], ["Si", 0.1659, 0.8286, 0.0007], ["Si", 0.0008, 0.9987, 0.0008], ["Si", 0.159, 0.3281, 0.9995], ["Si", 0.3338, 0.6661, 0.9999], ["Si", 0.3307, 0.1627, 0.0003], ["Si", 0.5002, 0.5023, 0.0006], ["Si", 0.6771, 0.8427, 0.9981], ["Si", 0.4953, 0.9963, 0.9992], ["Si", 0.6657, 0.3376, 0.9984], ["Si", 0.8335, 0.665, 0.001], ["Si", 0.8322, 0.1721, 0.0018], ["C", 0.1659, 0.6627, 0.0139], ["C", 0.3316, 0.9978, 0.0143], ["C", 0.1671, 0.1659, 0.0137], ["C", 0.3305, 0.4975, 0.0124], ["C", 0.5039, 0.8339, 0.0127], ["C", 0.4979, 0.3327, 0.0134], ["C", 0.6679, 0.6706, 0.0138], ["C", 0.8365, 0.0045, 0.0144], ["C", 0.6601, 0.1666, 0.0126], ["C", 0.8343, 0.4978, 0.0134], ["C", 0.0005, 0.8313, 0.0138], ["C", 0.9999, 0.3315, 0.016], ["Si", 0.1661, 0.6655, 0.0555], ["Si", 0.3332, 0.9997, 0.0558], ["Si", 0.1665, 0.1667, 0.0556], ["Si", 0.3325, 0.4996, 0.0552], ["Si", 0.5012, 0.8336, 0.0551], ["Si", 0.4999, 0.3331, 0.0554], ["Si", 0.6668, 0.6679, 0.0555], ["Si", 0.8338, 0.0006, 0.0558], ["Si", 0.6649, 0.1669, 0.0552], ["Si", 0.8336, 0.4991, 0.0553], ["Si", 0.0001, 0.8327, 0.0557], ["Si", 0.0003, 0.3333, 0.0564], ["C", 0.1667, 0.5, 0.0694], ["C", 0.3333, 0.8333, 0.0694], ["C", 0.1667, 1.0, 0.0694], ["C", 0.3333, 0.3333, 0.0694], ["C", 0.5, 0.6667, 0.0694], ["C", 0.5, 0.1667, 0.0694], ["C", 0.6667, 0.5, 0.0694], ["C", 0.8333, 0.8333, 0.0694], ["C", 0.6667, 1.0, 0.0694], ["C", 0.8333, 0.3333, 0.0694], ["C", 0.0, 0.6667, 0.0694], ["C", 0.0, 0.1667, 0.0694], ["Si", 0.1667, 0.5, 0.1113], ["Si", 0.3333, 0.8333, 0.1113], ["Si", 0.1667, 1.0, 0.1113], ["Si", 0.3333, 0.3333, 0.1113], ["Si", 0.5, 0.6667, 0.1113], ["Si", 0.5, 0.1667, 0.1113], ["Si", 0.6667, 0.5, 0.1113], ["Si", 0.8333, 0.8333, 0.1113], ["Si", 0.6667, 1.0, 0.1113], ["Si", 0.8333, 0.3333, 0.1113], ["Si", 0.0, 0.6667, 0.1113], ["Si", 0.0, 0.1667, 0.1113], ["C", 0.1667, 0.6667, 0.1253], ["C", 0.3333, 0.0, 0.1253], ["C", 0.1667, 0.1667, 0.1253], ["C", 0.3333, 0.5, 0.1253], ["C", 0.5, 0.8333, 0.1253], ["C", 0.5, 0.3333, 0.1253], ["C", 0.6667, 0.6667, 0.1253], ["C", 0.8333, 0.0, 0.1253], ["C", 0.6667, 0.1667, 0.1253], ["C", 0.8333, 0.5, 0.1253], ["C", 0.0, 0.8333, 0.1253], ["C", 0.0, 0.3333, 0.1253], ["Si", 0.1667, 0.6667, 0.167], ["Si", 0.3333, 0.0, 0.167], ["Si", 0.1667, 0.1667, 0.167], ["Si", 0.3333, 0.5, 0.167], ["Si", 0.5, 0.8333, 0.167], ["Si", 0.5, 0.3333, 0.167], ["Si", 0.6667, 0.6667, 0.167], ["Si", 0.8333, 0.0, 0.167], ["Si", 0.6667, 0.1667, 0.167], ["Si", 0.8333, 0.5, 0.167], ["Si", 0.0, 0.8333, 0.167], ["Si", 0.0, 0.3333, 0.167], ["C", 1.0, 0.5, 0.1808], ["C", 0.1667, 0.8333, 0.1808], ["C", 0.0, 0.0, 0.1808], ["C", 0.1667, 0.3333, 0.1808], ["C", 0.3333, 0.6667, 0.1808], ["C", 0.3333, 0.1667, 0.1808], ["C", 0.5, 0.5, 0.1808], ["C", 0.6667, 0.8333, 0.1808], ["C", 0.5, 1.0, 0.1808], ["C", 0.6667, 0.3333, 0.1808], ["C", 0.8333, 0.6667, 0.1808], ["C", 0.8333, 0.1667, 0.1808], ["Si", 1.0, 0.5, 0.2226], ["Si", 0.1667, 0.8333, 0.2226], ["Si", 0.0, 0.0, 0.2226], ["Si", 0.1667, 0.3333, 0.2226], ["Si", 0.3333, 0.6667, 0.2226], ["Si", 0.3333, 0.1667, 0.2226], ["Si", 0.5, 0.5, 0.2226], ["Si", 0.6667, 0.8333, 0.2226], ["Si", 0.5, 1.0, 0.2226], ["Si", 0.6667, 0.3333, 0.2226], ["Si", 0.8333, 0.6667, 0.2226], ["Si", 0.8333, 0.1667, 0.2226], ["C", 0.1667, 0.6667, 0.2366], ["C", 0.3333, 0.0, 0.2366], ["C", 0.1667, 0.1667, 0.2366], ["C", 0.3333, 0.5, 0.2366], ["C", 0.5, 0.8333, 0.2366], ["C", 0.5, 0.3333, 0.2366], ["C", 0.6667, 0.6667, 0.2366], ["C", 0.8333, 0.0, 0.2366], ["C", 0.6667, 0.1667, 0.2366], ["C", 0.8333, 0.5, 0.2366], ["C", 0.0, 0.8333, 0.2366], ["C", 0.0, 0.3333, 0.2366], ["H", 0.1667, 0.6667, 0.2602], ["H", 0.3333, 0.0, 0.2602], ["H", 0.1667, 0.1667, 0.2602], ["H", 0.3333, 0.5, 0.2602], ["H", 0.5, 0.8333, 0.2602], ["H", 0.5, 0.3333, 0.2602], ["H", 0.6667, 0.6667, 0.2602], ["H", 0.8333, 0.0, 0.2602], ["H", 0.6667, 0.1667, 0.2602], ["H", 0.8333, 0.5, 0.2602], ["H", 0.0, 0.8333, 0.2602], ["H", 0.0, 0.3333, 0.2602], ["O", 0.0754, 0.4616, 0.7391], ["Si", 0.8062, 0.1616, 0.8466], ["O", 0.9291, 0.1253, 0.9281], ["O", 0.6597, 0.3678, 0.962], ["O", 0.6818, 0.2002, 0.8375], ["O", 0.6663, 0.8404, 0.6413], ["Si", 0.6608, 0.5779, 0.7481], ["O", 0.7212, 0.0233, 0.8682], ["O", 0.4654, 0.9712, 0.9629], ["O", 0.6687, 0.5621, 0.9167], ["Er", 0.2394, 0.8301, 0.8696], ["O", 0.1781, 0.857, 0.642], ["O", 0.6747, 0.3592, 0.6402], ["Si", 0.1352, 0.0761, 0.8471], ["O", 0.2413, 0.0085, 0.8442], ["O", 0.9974, 0.9857, 0.965], ["O", 0.9712, 0.9548, 0.8503], ["O", 0.238, 0.99, 0.9095], ["O", 0.7591, 0.2458, 0.6833], ["Si", 0.1916, 0.8829, 0.6772], ["Si", 0.1392, 0.4133, 0.7127], ["O", 0.6845, 0.4456, 0.7545], ["Si", 0.0113, 0.1537, 0.7963], ["Si", 0.9967, 0.3989, 0.7714], ["Er", 0.6736, 0.9979, 0.6745], ["O", 0.9782, 0.4616, 0.6441], ["O", 0.015, 0.7925, 0.7886], ["Si", 0.0006, 0.4369, 0.8836], ["O", 0.0028, 0.4602, 0.9639], ["O", 0.1821, 0.8232, 0.9646], ["O", 0.2148, 0.3152, 0.7217], ["O", 0.434, 0.8126, 0.8657], ["O", 0.8267, 0.9042, 0.6871], ["Si", 0.983, 0.2927, 0.9464], ["O", 0.0237, 0.5392, 0.7905], ["O", 0.4136, 0.0079, 0.7618], ["O", 0.0212, 0.3076, 0.688], ["O", 0.1324, 0.3119, 0.9636], ["Er", 0.618, 0.2276, 0.7619], ["O", 0.0263, 0.8398, 0.6873], ["O", 0.719, 0.4571, 0.8327], ["O", 0.7881, 0.6762, 0.868], ["O", 0.41, 0.4781, 0.877], ["Si", 0.3785, 0.3174, 0.8788], ["Er", 0.9446, 0.8502, 0.7429], ["O", 0.5035, 0.5135, 0.6411], ["Si", 0.3374, 0.7024, 0.6787], ["O", 0.5035, 0.7803, 0.69], ["Si", 0.6659, 0.518, 0.9508], ["Si", 0.0672, 0.6918, 0.8063], ["O", 0.8331, 0.2772, 0.7681], ["O", 0.3878, 0.2814, 0.9142], ["O", 0.8734, 0.1146, 0.8185], ["O", 0.7149, 0.8758, 0.9621], ["Si", 0.8698, 0.9665, 0.942], ["O", 0.5192, 0.5111, 0.9644], ["Si", 0.3521, 0.05, 0.7314], ["Er", 0.2686, 0.005, 0.7947], ["O", 0.3366, 0.684, 0.9634], ["Si", 0.3867, 0.3562, 0.7272], ["O", 0.0821, 0.3184, 0.7846], ["Er", 0.531, 0.2205, 0.6727], ["Er", 0.3521, 0.6171, 0.8987], ["O", 0.3297, 0.6801, 0.6433], ["Si", 0.9197, 0.8652, 0.6646], ["Si", 0.7341, 0.7148, 0.8987], ["O", 0.1787, 0.9557, 0.7413], ["O", 0.3131, 0.7935, 0.9157], ["O", 0.254, 0.7852, 0.6906], ["O", 0.6339, 0.8013, 0.8318], ["O", 0.8742, 0.4843, 0.8834], ["O", 0.5156, 0.1102, 0.715], ["O", 0.2345, 0.7947, 0.8143], ["O", 0.3446, 0.183, 0.6404], ["O", 0.3194, 0.1471, 0.9638], ["Si", 0.3225, 0.8226, 0.95], ["O", 0.2096, 0.2108, 0.8695], ["O", 0.943, 0.3026, 0.8605], ["Si", 0.6006, 0.8545, 0.8619], ["O", 0.2641, 0.5462, 0.6947], ["O", 0.2868, 0.0468, 0.6906], ["O", 0.8325, 0.1965, 0.9667], ["O", 0.8554, 0.1722, 0.6411], ["O", 0.3811, 0.2183, 0.7433], ["Si", 0.5903, 0.2851, 0.8341], ["O", 0.988, 0.6648, 0.8393], ["O", 0.0304, 0.3857, 0.9149], ["O", 0.4824, 0.5114, 0.7429], ["O", 0.0172, 0.0065, 0.6429], ["O", 0.4903, 0.2783, 0.8619], ["O", 0.8139, 0.6509, 0.965], ["O", 0.4414, 0.3651, 0.6931], ["O", 0.1531, 0.5784, 0.8748], ["O", 0.7368, 0.7114, 0.7711], ["O", 0.9442, 0.0143, 0.7742], ["Er", 0.2114, 0.2227, 0.6704], ["O", 0.8348, 0.7156, 0.6443], ["Si", 0.9047, 0.3129, 0.664], ["Si", 0.8368, 0.5617, 0.8568], ["Si", 0.3048, 0.1261, 0.9291], ["O", 0.7418, 0.6574, 0.717], ["O", 0.8557, 0.8519, 0.9165], ["O", 0.1465, 0.1453, 0.8127], ["O", 0.1715, 0.3382, 0.6395], ["Er", 0.609, 0.6467, 0.6776], ["Er", 0.8261, 0.831, 0.8143], ["O", 0.5202, 0.0232, 0.644], ["O", 0.4976, 0.22, 0.8045], ["O", 0.6097, 0.7581, 0.8909]]}, "structure_after_r2scan": {"lattice_angstrom": [[9.228, 5.328, 0.0], [-9.228, 5.328, 0.0], [0.0, 0.0, 45.241]], "sites_fractional": [["Si", 0.9946, 0.4939, 0.6076], ["Si", 0.1696, 0.8379, 0.6057], ["Si", 0.0045, 0.0047, 0.6048], ["Si", 0.1698, 0.3373, 0.6047], ["Si", 0.3323, 0.6687, 0.6069], ["Si", 0.3379, 0.1718, 0.6046], ["Si", 0.5, 0.5028, 0.6061], ["Si", 0.6634, 0.8335, 0.6053], ["Si", 0.5039, 0.0056, 0.6073], ["Si", 0.6672, 0.3401, 0.6058], ["Si", 0.8322, 0.6751, 0.6065], ["Si", 0.8365, 0.168, 0.604], ["C", 0.1632, 0.6655, 0.594], ["C", 0.3364, 0.0025, 0.5922], ["C", 0.1686, 0.1689, 0.5914], ["C", 0.3347, 0.5051, 0.5919], ["C", 0.4979, 0.8361, 0.5925], ["C", 0.5012, 0.3375, 0.591], ["C", 0.6669, 0.6693, 0.5916], ["C", 0.8346, 0.0001, 0.592], ["C", 0.6696, 0.1707, 0.5922], ["C", 0.836, 0.5077, 0.5934], ["C", 0.0019, 0.8366, 0.5924], ["C", 0.001, 0.3351, 0.5913], ["Si", 0.1655, 0.6657, 0.5509], ["Si", 0.3344, 0.0004, 0.5503], ["Si", 0.1669, 0.1668, 0.5498], ["Si", 0.3339, 0.5013, 0.5503], ["Si", 0.4991, 0.8336, 0.5505], ["Si", 0.5002, 0.3342, 0.55], ["Si", 0.6665, 0.6666, 0.5501], ["Si", 0.8335, 0.9997, 0.55], ["Si", 0.6666, 0.1671, 0.5504], ["Si", 0.834, 0.5019, 0.5508], ["Si", 0.0, 0.8335, 0.5502], ["Si", 0.0001, 0.3341, 0.5499], ["C", 0.1667, 0.5, 0.5363], ["C", 0.3333, 0.8333, 0.5363], ["C", 0.1667, 1.0, 0.5363], ["C", 0.3333, 0.3333, 0.5363], ["C", 0.5, 0.6667, 0.5363], ["C", 0.5, 0.1667, 0.5363], ["C", 0.6667, 0.5, 0.5363], ["C", 0.8333, 0.8333, 0.5363], ["C", 0.6667, 1.0, 0.5363], ["C", 0.8333, 0.3333, 0.5363], ["C", 0.0, 0.6667, 0.5363], ["C", 0.0, 0.1667, 0.5363], ["Si", 0.1667, 0.5, 0.4944], ["Si", 0.3333, 0.8333, 0.4944], ["Si", 0.1667, 1.0, 0.4944], ["Si", 0.3333, 0.3333, 0.4944], ["Si", 0.5, 0.6667, 0.4944], ["Si", 0.5, 0.1667, 0.4944], ["Si", 0.6667, 0.5, 0.4944], ["Si", 0.8333, 0.8333, 0.4944], ["Si", 0.6667, 1.0, 0.4944], ["Si", 0.8333, 0.3333, 0.4944], ["Si", 0.0, 0.6667, 0.4944], ["Si", 0.0, 0.1667, 0.4944], ["C", 0.1667, 0.6667, 0.4805], ["C", 0.3333, 0.0, 0.4805], ["C", 0.1667, 0.1667, 0.4805], ["C", 0.3333, 0.5, 0.4805], ["C", 0.5, 0.8333, 0.4805], ["C", 0.5, 0.3333, 0.4805], ["C", 0.6667, 0.6667, 0.4805], ["C", 0.8333, 0.0, 0.4805], ["C", 0.6667, 0.1667, 0.4805], ["C", 0.8333, 0.5, 0.4805], ["C", 0.0, 0.8333, 0.4805], ["C", 0.0, 0.3333, 0.4805], ["Si", 0.1667, 0.6667, 0.4388], ["Si", 0.3333, 0.0, 0.4388], ["Si", 0.1667, 0.1667, 0.4388], ["Si", 0.3333, 0.5, 0.4388], ["Si", 0.5, 0.8333, 0.4388], ["Si", 0.5, 0.3333, 0.4388], ["Si", 0.6667, 0.6667, 0.4388], ["Si", 0.8333, 0.0, 0.4388], ["Si", 0.6667, 0.1667, 0.4388], ["Si", 0.8333, 0.5, 0.4388], ["Si", 0.0, 0.8333, 0.4388], ["Si", 0.0, 0.3333, 0.4388], ["C", 1.0, 0.5, 0.425], ["C", 0.1667, 0.8333, 0.425], ["C", 0.0, 0.0, 0.425], ["C", 0.1667, 0.3333, 0.425], ["C", 0.3333, 0.6667, 0.425], ["C", 0.3333, 0.1667, 0.425], ["C", 0.5, 0.5, 0.425], ["C", 0.6667, 0.8333, 0.425], ["C", 0.5, 1.0, 0.425], ["C", 0.6667, 0.3333, 0.425], ["C", 0.8333, 0.6667, 0.425], ["C", 0.8333, 0.1667, 0.425], ["Si", 1.0, 0.5, 0.3831], ["Si", 0.1667, 0.8333, 0.3831], ["Si", 0.0, 0.0, 0.3831], ["Si", 0.1667, 0.3333, 0.3831], ["Si", 0.3333, 0.6667, 0.3831], ["Si", 0.3333, 0.1667, 0.3831], ["Si", 0.5, 0.5, 0.3831], ["Si", 0.6667, 0.8333, 0.3831], ["Si", 0.5, 1.0, 0.3831], ["Si", 0.6667, 0.3333, 0.3831], ["Si", 0.8333, 0.6667, 0.3831], ["Si", 0.8333, 0.1667, 0.3831], ["C", 0.1667, 0.6667, 0.3692], ["C", 0.3333, 0.0, 0.3692], ["C", 0.1667, 0.1667, 0.3692], ["C", 0.3333, 0.5, 0.3692], ["C", 0.5, 0.8333, 0.3692], ["C", 0.5, 0.3333, 0.3692], ["C", 0.6667, 0.6667, 0.3692], ["C", 0.8333, 0.0, 0.3692], ["C", 0.6667, 0.1667, 0.3692], ["C", 0.8333, 0.5, 0.3692], ["C", 0.0, 0.8333, 0.3692], ["C", 0.0, 0.3333, 0.3692], ["H", 0.1667, 0.6667, 0.3455], ["H", 0.3333, 0.0, 0.3455], ["H", 0.1667, 0.1667, 0.3455], ["H", 0.3333, 0.5, 0.3455], ["H", 0.5, 0.8333, 0.3455], ["H", 0.5, 0.3333, 0.3455], ["H", 0.6667, 0.6667, 0.3455], ["H", 0.8333, 0.0, 0.3455], ["H", 0.6667, 0.1667, 0.3455], ["H", 0.8333, 0.5, 0.3455], ["H", 0.0, 0.8333, 0.3455], ["H", 0.0, 0.3333, 0.3455], ["Si", 0.9994, 0.4892, 0.9987], ["Si", 0.1656, 0.826, 0.0002], ["Si", 0.9994, 0.9958, 0.0004], ["Si", 0.1587, 0.3257, 0.9997], ["Si", 0.3327, 0.6632, 0.0002], ["Si", 0.3299, 0.1601, 0.0002], ["Si", 0.4993, 0.4995, 0.0006], ["Si", 0.6754, 0.8397, 0.9982], ["Si", 0.4941, 0.9928, 0.9988], ["Si", 0.6649, 0.3343, 0.9988], ["Si", 0.8322, 0.6623, 0.001], ["Si", 0.8315, 0.1692, 0.0016], ["C", 0.1647, 0.6604, 0.0139], ["C", 0.331, 0.9956, 0.0139], ["C", 0.1661, 0.163, 0.0134], ["C", 0.33, 0.4951, 0.0124], ["C", 0.503, 0.8314, 0.0128], ["C", 0.4968, 0.3299, 0.0133], ["C", 0.6669, 0.6683, 0.0138], ["C", 0.8356, 0.002, 0.0142], ["C", 0.6593, 0.1634, 0.0124], ["C", 0.8339, 0.4959, 0.0134], ["C", 1.0, 0.829, 0.0134], ["C", 0.9991, 0.3293, 0.0159], ["Si", 0.1657, 0.665, 0.0554], ["Si", 0.3331, 0.9992, 0.0556], ["Si", 0.1663, 0.1661, 0.0555], ["Si", 0.3323, 0.499, 0.0552], ["Si", 0.5012, 0.8332, 0.055], ["Si", 0.4994, 0.3324, 0.0554], ["Si", 0.6666, 0.6677, 0.0555], ["Si", 0.8338, 0.0004, 0.0557], ["Si", 0.6646, 0.1661, 0.0551], ["Si", 0.8337, 0.4988, 0.0553], ["Si", 0.0001, 0.8322, 0.0555], ["Si", 0.0002, 0.3329, 0.0563], ["C", 0.1667, 0.5, 0.0694], ["C", 0.3333, 0.8333, 0.0694], ["C", 0.1667, 1.0, 0.0694], ["C", 0.3333, 0.3333, 0.0694], ["C", 0.5, 0.6667, 0.0694], ["C", 0.5, 0.1667, 0.0694], ["C", 0.6667, 0.5, 0.0694], ["C", 0.8333, 0.8333, 0.0694], ["C", 0.6667, 1.0, 0.0694], ["C", 0.8333, 0.3333, 0.0694], ["C", 0.0, 0.6667, 0.0694], ["C", 0.0, 0.1667, 0.0694], ["Si", 0.1667, 0.5, 0.1113], ["Si", 0.3333, 0.8333, 0.1113], ["Si", 0.1667, 1.0, 0.1113], ["Si", 0.3333, 0.3333, 0.1113], ["Si", 0.5, 0.6667, 0.1113], ["Si", 0.5, 0.1667, 0.1113], ["Si", 0.6667, 0.5, 0.1113], ["Si", 0.8333, 0.8333, 0.1113], ["Si", 0.6667, 1.0, 0.1113], ["Si", 0.8333, 0.3333, 0.1113], ["Si", 0.0, 0.6667, 0.1113], ["Si", 0.0, 0.1667, 0.1113], ["C", 0.1667, 0.6667, 0.1253], ["C", 0.3333, 0.0, 0.1253], ["C", 0.1667, 0.1667, 0.1253], ["C", 0.3333, 0.5, 0.1253], ["C", 0.5, 0.8333, 0.1253], ["C", 0.5, 0.3333, 0.1253], ["C", 0.6667, 0.6667, 0.1253], ["C", 0.8333, 0.0, 0.1253], ["C", 0.6667, 0.1667, 0.1253], ["C", 0.8333, 0.5, 0.1253], ["C", 0.0, 0.8333, 0.1253], ["C", 0.0, 0.3333, 0.1253], ["Si", 0.1667, 0.6667, 0.167], ["Si", 0.3333, 0.0, 0.167], ["Si", 0.1667, 0.1667, 0.167], ["Si", 0.3333, 0.5, 0.167], ["Si", 0.5, 0.8333, 0.167], ["Si", 0.5, 0.3333, 0.167], ["Si", 0.6667, 0.6667, 0.167], ["Si", 0.8333, 0.0, 0.167], ["Si", 0.6667, 0.1667, 0.167], ["Si", 0.8333, 0.5, 0.167], ["Si", 0.0, 0.8333, 0.167], ["Si", 0.0, 0.3333, 0.167], ["C", 1.0, 0.5, 0.1808], ["C", 0.1667, 0.8333, 0.1808], ["C", 0.0, 0.0, 0.1808], ["C", 0.1667, 0.3333, 0.1808], ["C", 0.3333, 0.6667, 0.1808], ["C", 0.3333, 0.1667, 0.1808], ["C", 0.5, 0.5, 0.1808], ["C", 0.6667, 0.8333, 0.1808], ["C", 0.5, 1.0, 0.1808], ["C", 0.6667, 0.3333, 0.1808], ["C", 0.8333, 0.6667, 0.1808], ["C", 0.8333, 0.1667, 0.1808], ["Si", 1.0, 0.5, 0.2226], ["Si", 0.1667, 0.8333, 0.2226], ["Si", 0.0, 0.0, 0.2226], ["Si", 0.1667, 0.3333, 0.2226], ["Si", 0.3333, 0.6667, 0.2226], ["Si", 0.3333, 0.1667, 0.2226], ["Si", 0.5, 0.5, 0.2226], ["Si", 0.6667, 0.8333, 0.2226], ["Si", 0.5, 1.0, 0.2226], ["Si", 0.6667, 0.3333, 0.2226], ["Si", 0.8333, 0.6667, 0.2226], ["Si", 0.8333, 0.1667, 0.2226], ["C", 0.1667, 0.6667, 0.2366], ["C", 0.3333, 0.0, 0.2366], ["C", 0.1667, 0.1667, 0.2366], ["C", 0.3333, 0.5, 0.2366], ["C", 0.5, 0.8333, 0.2366], ["C", 0.5, 0.3333, 0.2366], ["C", 0.6667, 0.6667, 0.2366], ["C", 0.8333, 0.0, 0.2366], ["C", 0.6667, 0.1667, 0.2366], ["C", 0.8333, 0.5, 0.2366], ["C", 0.0, 0.8333, 0.2366], ["C", 0.0, 0.3333, 0.2366], ["H", 0.1667, 0.6667, 0.2602], ["H", 0.3333, 0.0, 0.2602], ["H", 0.1667, 0.1667, 0.2602], ["H", 0.3333, 0.5, 0.2602], ["H", 0.5, 0.8333, 0.2602], ["H", 0.5, 0.3333, 0.2602], ["H", 0.6667, 0.6667, 0.2602], ["H", 0.8333, 0.0, 0.2602], ["H", 0.6667, 0.1667, 0.2602], ["H", 0.8333, 0.5, 0.2602], ["H", 0.0, 0.8333, 0.2602], ["H", 0.0, 0.3333, 0.2602], ["O", 0.0674, 0.4434, 0.7391], ["Si", 0.7997, 0.1453, 0.8473], ["O", 0.9267, 0.1207, 0.9277], ["O", 0.6588, 0.3621, 0.9622], ["O", 0.6722, 0.1826, 0.8401], ["O", 0.6591, 0.8353, 0.641], ["Si", 0.6522, 0.5538, 0.7458], ["O", 0.7157, 0.0018, 0.8678], ["O", 0.4639, 0.9643, 0.9624], ["O", 0.6672, 0.5501, 0.9166], ["Er", 0.2449, 0.8193, 0.8698], ["O", 0.1724, 0.85, 0.6419], ["O", 0.6699, 0.3506, 0.6409], ["Si", 0.1262, 0.0505, 0.8453], ["O", 0.2341, 0.9847, 0.8433], ["O", 0.993, 0.9803, 0.9645], ["O", 0.9617, 0.9286, 0.8475], ["O", 0.2461, 0.9807, 0.9093], ["O", 0.7505, 0.2341, 0.6834], ["Si", 0.1828, 0.8717, 0.6769], ["Si", 0.133, 0.4008, 0.712], ["O", 0.6704, 0.4152, 0.7466], ["Si", 0.995, 0.1196, 0.7964], ["Si", 0.9858, 0.3687, 0.7706], ["Er", 0.667, 0.9912, 0.6738], ["O", 0.9726, 0.4548, 0.6443], ["O", 0.0168, 0.7627, 0.7857], ["Si", 0.998, 0.4252, 0.8836], ["O", 0.0011, 0.4563, 0.9638], ["O", 0.1823, 0.8173, 0.964], ["O", 0.2081, 0.3012, 0.7199], ["O", 0.4298, 0.7921, 0.8639], ["O", 0.8173, 0.8964, 0.6858], ["Si", 0.984, 0.2903, 0.9466], ["O", 0.021, 0.5056, 0.7922], ["O", 0.4018, 0.9884, 0.7607], ["O", 0.0139, 0.2991, 0.6874], ["O", 0.1316, 0.3076, 0.9638], ["Er", 0.6057, 0.206, 0.7603], ["O", 0.0176, 0.8291, 0.6871], ["O", 0.7033, 0.4364, 0.8332], ["O", 0.7829, 0.6596, 0.868], ["O", 0.3888, 0.4562, 0.8748], ["Si", 0.3612, 0.2968, 0.8773], ["Er", 0.9362, 0.8235, 0.7449], ["O", 0.5032, 0.5117, 0.6415], ["Si", 0.3308, 0.693, 0.6787], ["O", 0.4979, 0.7747, 0.6894], ["Si", 0.6644, 0.5114, 0.9511], ["Si", 0.0614, 0.662, 0.8056], ["O", 0.8191, 0.2563, 0.7671], ["O", 0.374, 0.2688, 0.913], ["O", 0.8705, 0.1093, 0.819], ["O", 0.7117, 0.8717, 0.9619], ["Si", 0.8651, 0.9611, 0.9416], ["O", 0.5186, 0.5065, 0.9643], ["Si", 0.3406, 0.0348, 0.7306], ["Er", 0.2571, 0.973, 0.7938], ["O", 0.3345, 0.6774, 0.9637], ["Si", 0.379, 0.3391, 0.7265], ["O", 0.0648, 0.2767, 0.7805], ["Er", 0.525, 0.2096, 0.6726], ["Er", 0.3443, 0.6022, 0.8967], ["O", 0.3236, 0.6723, 0.6433], ["Si", 0.9162, 0.8613, 0.6644], ["Si", 0.7297, 0.7017, 0.8987], ["O", 0.1673, 0.9389, 0.7408], ["O", 0.3144, 0.7806, 0.9151], ["O", 0.2427, 0.7719, 0.6904], ["O", 0.6354, 0.7806, 0.831], ["O", 0.8695, 0.4696, 0.8831], ["O", 0.5052, 0.0941, 0.7143], ["O", 0.226, 0.7692, 0.8151], ["O", 0.3434, 0.1772, 0.6406], ["O", 0.3192, 0.1424, 0.9635], ["Si", 0.3221, 0.8146, 0.9495], ["O", 0.1937, 0.1838, 0.8682], ["O", 0.9355, 0.2845, 0.8623], ["Si", 0.5974, 0.8337, 0.8605], ["O", 0.259, 0.5377, 0.695], ["O", 0.2781, 0.0352, 0.6902], ["O", 0.8325, 0.1933, 0.9664], ["O", 0.849, 0.1653, 0.641], ["O", 0.3686, 0.2002, 0.743], ["Si", 0.578, 0.2626, 0.8339], ["O", 0.966, 0.6419, 0.8362], ["O", 0.038, 0.3845, 0.915], ["O", 0.4739, 0.4928, 0.7428], ["O", 0.0162, 0.0032, 0.643], ["O", 0.4733, 0.2566, 0.8608], ["O", 0.8115, 0.646, 0.9649], ["O", 0.4335, 0.3461, 0.6926], ["O", 0.1473, 0.5688, 0.8734], ["O", 0.734, 0.6685, 0.7722], ["O", 0.9198, 0.9692, 0.7774], ["Er", 0.2115, 0.2159, 0.6698], ["O", 0.8306, 0.7129, 0.6439], ["Si", 0.8966, 0.3052, 0.6639], ["Si", 0.8257, 0.5406, 0.8566], ["Si", 0.3022, 0.1163, 0.9291], ["O", 0.7321, 0.6527, 0.7165], ["O", 0.8479, 0.844, 0.9158], ["O", 0.1387, 0.1189, 0.8111], ["O", 0.1715, 0.3327, 0.64], ["Er", 0.6107, 0.6528, 0.6762], ["Er", 0.8157, 0.779, 0.8152], ["O", 0.5167, 0.0181, 0.644], ["O", 0.4926, 0.1959, 0.8036], ["O", 0.5998, 0.7354, 0.8899]]}, "definitions": "The barrier for holes is the channel's valence edge less the insulator's, and that for electrons is the insulator's conduction edge less the channel's. By our own rule, the glass's valence edge passes over one filled level for every 20 anions, which in oxides usually puts it 0.2 to 0.7 eV under the highest, and with nitrogen can put it further. Its conduction edge passes over up to as many empty levels that are spread over fewer than ten atoms.", "run_times": ["r²SCAN and HSE06 on the channel's crystal in our DFT code (8 atoms): 8 s on 16 vCPUs (Intel Xeon).", "melt, quench and vibrations of the glass with PET-MAD, 6 runs (114 atoms): 875 to 1,836 s each on 4 vCPUs (AMD EPYC, Intel Xeon).", "r²SCAN relaxation of the glass in our DFT code, 6 runs (114 atoms): 257 to 778 s each on 16 vCPUs (AMD EPYC, Intel Xeon).", "levels of the glass in our DFT code, once with HSE06 and twice with dielectric-dependent PBE0, 6 runs (114 atoms): 274 to 565 s each on 16 vCPUs (AMD EPYC).", "melt and quench of the insulator on the channel with PET-MAD, 10 runs (277 atoms): 993 to 1,587 s each on 16 vCPUs (AMD EPYC).", "r²SCAN relaxation of the stack in our DFT code, 10 runs (373 atoms): 217 to 837 s each on 16 vCPUs (AMD EPYC, Intel Xeon)."]}